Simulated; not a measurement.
{"material": "amorphous Ge₃₆Sb₃₄Te₃₀", "family": "selector and phase-change alloys", "design": {"base": "Sb", "second": "Ge", "second_percent": 36, "third": "Te", "third_percent": 30, "fourth": null, "fourth_percent": 0}, "nominal_atomic_percent": {"Ge": 36.0, "Sb": 34.0, "Te": 30.0}, "method": "A learned potential (a NEP) cooled 6 melts of about 100 atoms (starting temperature 1200 K) at 0.7 K/ps, under 0.3 GPa, and another, PET-MAD, annealed them. r²SCAN+rVV10 then relaxed each glass's atoms and volume at 0 K. The melts were cooled under a load, which was chosen to bring six trial glasses near their measured densities. So fast a quench leaves more disorder than a real glass has, and the composition may really crystallise or unmix. The cells were relaxed in r²SCAN+rVV10 at one k-point, without spin, first by VASP and then more tightly by our DFT code, which moved a cell's atoms by up to 0.05 Å. The density, the neighbours, the spectrum and HSE06's levels are our DFT code's, of the cells as it left them. The moduli, the formation energy and any dielectric constant are VASP's, of the cells as VASP had left them. A cell counts as relaxed if no force is over 0.15 eV/Å. A learned potential proposes how the ions follow a strain or a field, and directions in which it slides are pinned. That can leave one cell's modulus a fifth too high. The moduli are Voigt's averages, an upper bound. Neighbours are counted within 0.4 Å of the sum of their covalent radii but not across four-membered rings, and their means are over the atoms. The mean bond length averages each kind of bond's median. The formation energy is from the elements' crystals and molecules, whose runs had their own cutoff and k-meshes, with no correction. The electrons' responses are plain r²SCAN's. The spectrum is our DFT code's, of independent electrons on a 2×2×2 mesh, with the empty bands raised by HSE06's shift. Tauc's line is fitted where α is 100,000 to 400,000 per cm. The index is at 1550 nm, from that spectrum alone. The index leaves out the defects' absorption, below the Tauc gap or under 0.25 eV in r²SCAN. A nearly gapless cell's index can be a fifth from the others'. In plain r²SCAN the mean gap of the cells is 0.35 eV at Γ, but 0.10 eV on the spectrum's mesh, so a gap at Γ can overstate a cell's band gap.", "check_against_measurements": {"summary": "Against measurements on chalcogenide films and glasses, this method's mean error, and its root-mean-square error in a change, were: density 3% low and 4% (32 cases, and 1 with no value); Young's modulus 14% low and 20% (32 cases); index 7% high and 11% (18 cases); dielectric constant κ 4% high and 24% (8 cases, and 2 with no value); Tauc gap 22% low and 29% (27 cases). Over amorphous materials of all sorts, they were 1% high and 2% for 50 bond lengths, and 1% high and 13% for 53 coordination numbers. Between like materials the Tauc gap did no better than predicting no change. There were too few cases to judge dielectric constant κ. No formation energy or thermal conductivity was compared. The check didn't have our DFT code's relaxation, spectra and levels, so the errors with those are untested.", "properties": {"density": {"bar": "met", "least_change_taken_as_resolved": "10%"}, "Young's modulus": {"bar": "missed, with an error in a change of 20%, against a bar of 13% and 44% for predicting no change", "least_change_taken_as_resolved": "22%"}, "refractive index": {"bar": "missed, with an error in a change of 11%, against a bar of 3.5% and 22% for predicting no change", "least_change_taken_as_resolved": "13%"}, "mean bond length": {"bar": "missed, with an error in a change of 2.7% among films, against a bar of 2% and 22% for predicting no change", "least_change_taken_as_resolved": "4%"}, "mean coordination number": {"bar": "missed, with an error in a change of 13% (15% among films), against a bar of 10% and 69% for predicting no change", "least_change_taken_as_resolved": "17%"}}, "failed": {"Tauc gap, between like materials": "an error in a change of 29%, against a bar of 9% and 24% for predicting no change"}}, "density_g_per_cm3": {"mean": 5.766, "standard_error": 0.046, "cells": 6}, "youngs_modulus_gpa": null, "refractive_index": {"mean": 5.335, "standard_error": 0.18, "cells": 6}, "tauc_gap_ev": {"mean": 0.333, "standard_error": 0.054, "cells": 6}, "mean_coordination": {"mean": 3.183, "standard_error": 0.03, "cells": 6}, "mean_bond_length_angstrom": {"mean": 2.721, "standard_error": 0.009, "cells": 6}, "formation_energy_ev_per_atom": {"mean": 0.098, "standard_error": 0.003, "cells": 6}, "reuss_lower_bound_on_youngs_modulus_gpa": null, "neighbours": {"Ge": {"Ge": {"number": 1.435, "median_distance_angstrom": 2.49}, "Sb": {"number": 1.116, "median_distance_angstrom": 2.702}, "Te": {"number": 1.259, "median_distance_angstrom": 2.678}}, "Sb": {"Ge": {"number": 1.181, "median_distance_angstrom": 2.702}, "Sb": {"number": 1.373, "median_distance_angstrom": 2.919}, "Te": {"number": 0.716, "median_distance_angstrom": 2.884}}, "Te": {"Ge": {"number": 1.511, "median_distance_angstrom": 2.678}, "Sb": {"number": 0.811, "median_distance_angstrom": 2.884}}}, "spectrum": {"note": "Near and below the gap it includes the defect states that so fast a quench leaves. There one cell's transition can dominate, and so coarse a mesh can exaggerate it. Points that those lowest transitions dominate are left out.", "photon_energy_ev": [0.8, 1.3, 1.8, 2.3, 2.8, 3.3], "epsilon_2": [12.457, 17.876, 20.442, 21.537, 20.972, 19.115]}, "each_cells_hse06_gap_between_levels_at_gamma_ev": [0.478, 0.519, 0.622, 0.421, 0.523, 0.482], "hse06_shift_of_the_spectrum_ev": 0.218, "each_cells_refractive_index": [5.37, 4.714, 5.628, 5.416, 4.942, 5.906], "notes_on_the_results": {"why_null": "Values of youngs_modulus_gpa and reuss_lower_bound_on_youngs_modulus_gpa that aren't known to be sound are left out.", "remarks": ["Cell 1 gave no response to a field. As VASP had left it, its gap in r²SCAN is under 0.25 eV, which is too narrow for a finite field.", "Cell 2 gave no response to a field. As VASP had left it, its gap in r²SCAN is under 0.25 eV, which is too narrow for a finite field.", "Cell 3 gave no response to a field. As VASP had left it, its gap in r²SCAN is under 0.25 eV on the spectrum's finer mesh, which is too narrow for a finite field, and its response is left out.", "Cell 4 gave no response to a field. As VASP had left it, its gap in r²SCAN is under 0.25 eV, which is too narrow for a finite field.", "HSE06's highest filled and lowest empty levels at Γ may be a defect's.", "HSE06's shift is how much further apart it puts the six levels on each side of the gap, on average, than r²SCAN does.", "Tauc's line is fitted to the cells' mean r²SCAN spectrum of independent electrons, raised by HSE06's shift, where α is 100,000 to 400,000 cm⁻¹.", "The cells that have a spectrum have a mean density of 5.766 g/cm³.", "These cells' mean spectrum absorbs at the index's wavelength (α is about 90,000 cm⁻¹), so that figure is the real part."]}, "run_times": ["melt and quench on a learned NEP in LAMMPS, and an anneal on PET-MAD-S 1.6, 6 runs (100 atoms): 708 to 1,134 s each on 4 vCPUs (AMD EPYC, Intel Xeon).", "r²SCAN+rVV10 relaxation in our DFT code, 6 runs (100 atoms): 57 to 83 s each on 8 vCPUs (AMD EPYC).", "r²SCAN optical spectrum and HSE06 levels in our DFT code, 6 runs (100 atoms): 104 to 246 s each on 16 vCPUs (AMD EPYC)."]}